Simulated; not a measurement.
{"formula": "CsTaI6", "space_group": "C2/c", "property": "orbital make-up of the electronic states", "method": {"name": "r²SCAN+rVV10, with Löwdin's projections of the states", "program": "our DFT code", "known_error": "In our tests on 61 crystals, our DFT code and VASP agreed within 0.05 eV on a centre and 1 point on a share nine times in ten, but another choice of orbitals often changes a share by 10 to 60% of itself, and typically moves a centre by 0.1 eV, or by 0.3 for an early metal's d and 0.7 for a metal's p."}, "notes": ["Our DFT code projects the states on free atoms' orbitals, made orthogonal by Löwdin's method, and our own script averages over energy, so counts and shares are approximate.", "A shell's centre is the mean energy of the middle 80% of its filled states, over all its element's atoms, and its marks are the means around their 10% and 90% points. Its count includes its share of the bonds, so a formally empty shell has one too.", "Energies are from the valence-band top, and states are counted down to −17 eV. A shell may have gaps between its marks, so its centre is a mean and needn't be a level. Weight in a distant band can pull a mark far out, and the centre too.", "The shares of the highest filled and the lowest empty state are means over any states that are degenerate with them. Those within 0.3 eV can differ, since a flatter band nearby can outweigh that state.", "The rest of the states lies in shells that aren't named, such as most elements' outer s, or in no orbital, as between the atoms. Most metals' empty p shells aren't projected on, so their neighbours' counts and shares take in part of that weight.", "The empty d shell of Cs isn't projected on, so the other atoms' shares take in part of that weight.", "These states are calculated without spin–orbit coupling, which would split Cs 5p, I 5p and Ta 5d.", "The remaining notes are on the crystal's structure and ground state.", "The gap of a halide in r²SCAN+rVV10 is typically 25 to 35% too narrow, by our tests.", "With spin–orbit coupling a gap in r²SCAN+rVV10 is usually too narrow, so it needn't be nearer the real one than the gap without."], "structure": {"cell": {"a": 13.571, "b": 7.075, "c": 13.753, "beta": 101.44}, "sites": [["Cs", "4e", 0, 0.0854, 0.25], ["Ta", "4c", 0.25, 0.25, 0], ["I", "8f", 0.0739, 0.4038, 0.8946], ["I", "8f", 0.147, 0.0693, 0.5346], ["I", "8f", 0.2124, 0.4121, 0.1712]], "relaxed_in": "r²SCAN+rVV10", "starting_structure": "a calculated one from the Materials Project"}, "values": {"filled_shells": {"Cs 5p": {"electrons_per_atom": 6.0, "centre_eV": -7.74, "lower_mark_eV": -7.8, "upper_mark_eV": -7.7}, "Ta 5d": {"electrons_per_atom": 3.6, "centre_eV": null, "lower_mark_eV": null, "upper_mark_eV": -1.7}, "I 5p": {"electrons_per_atom": 5.3, "centre_eV": -1.81, "lower_mark_eV": -3.5, "upper_mark_eV": -0.4}}, "shares_within_0.3_eV_of_the_valence_band_top_percent": {"I 5p": 98, "Ta 5d": 2, "the rest": 1}, "shares_within_0.3_eV_of_the_conduction_band_bottom_percent": {"Ta 5d": 71, "I 5p": 25, "the rest": 4}, "shares_of_the_highest_filled_state_percent": {"I 5p": 99, "the rest": 1}, "shares_of_the_lowest_empty_state_percent": {"Ta 5d": 73, "I 5p": 18, "the rest": 9}}, "ground_state": {"method": "r²SCAN+rVV10", "program": "our DFT code", "energy_above_hull_meV_per_atom": 0, "magnetic_order": "none"}, "notes_on_the_results": {"notes": ["Part of Ta 5d lies far down, among the s bands, which pull its lower mark down to −7.5 eV, and can pull its centre too, which comes out at −2.98 eV, so neither is given as a value.", "The highest energy at which Cs 5p holds most of the states is −7.69 eV, and the next band begins 3.10 eV above that."]}, "run_times": {"this_property": ["Our DFT code, r²SCAN+rVV10 single point with density of states (16 atoms, 48 k-points, 405-point k-mesh for the density of states): 77 s on 16 vCPUs (AMD EPYC)."]}}